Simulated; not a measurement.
{"title": "The residual resistivity of IrAl (CsCl type) with N between the sites (begun at the place that a DFT search chose), 2.8 for each 100 of all its sites", "composition, at.%": {"Ir": 48.6, "Al": 48.6, "N": 2.8}, "the perfect crystal": "IrAl (CsCl type), Pm-3m (221)", "series": ["The residual resistivity of IrAl (CsCl type) with N between the sites (begun at the place that a DFT search chose)", "The residual resistivity of IrAl (CsCl type) with defects, about 3 for each 100 of all the crystal's sites", "The residual resistivity of conductors with N between the sites, about 3 for each 100 of all the crystal's sites"], "method": "The Kubo–Greenwood formula, summed by our own script on the levels and velocities of plane-wave PAW DFT in VASP 6.6.1, in r²SCAN, PBEsol and LDA, all on structures that PBEsol relaxed at 520 eV on 2×2×2 k-points. Each method has one self-consistent run on each cell, on 8 other inequivalent k-points, at 400 eV, with a Gaussian smearing of 0.1 eV and the PBE PAW datasets N, Al and Ir. The runs have no spin, and no moments were tried. A periodic cell conducts perfectly by itself, so each one's conductivity, as a mean over directions, was summed with an added scattering rate η of 0.1 to 0.5 eV (a Lorentzian's half width), and fitted to 1/(ρ + aη) + cη. The result is the cells' mean ρ, and the extrapolation is our own. The atoms are at rest, so it leaves out phonons, as well as grain boundaries, surfaces, spin–orbit coupling and localisation beyond the cell.", "structures found by": "Three supercells of different shapes each had 106 Ir and 106 Al sites. In each, 6 N atoms were put at random, but at least 2.45 Å apart, on images of one place. That place is the lowest that our other runs' first search by DFT found for a lone one, as the learned potential PET-MAD then relaxed it. The potential's own search chose another. Each cell was shaken and relaxed on PET-MAD, and PBEsol then relaxed its atoms and its cell. The disorder is frozen in, and wasn't annealed. We didn't calculate whether the crystal would hold so much, or would hold it in this form, so a real film may instead have other defects, clusters or a second phase.", "our tests": "We compared about 680 of our results with about 3 defects for each 100 sites, in PBEsol, with the dilute limit by another method and program, which they needn't match exactly. In hosts with ample carriers, about 530 defects with no spin gave a median of 0.99 times that limit, with four fifths between 0.78 and 1.22 times, and all between 0.3 and 2.5. Another 70 weak scatterers, whose limit is under 5 µΩ·cm, gave 0.8 to 2.3 times, and 34 that were run with spin 0.2 to 1.9. In semimetals and other hosts with few carriers, 46 gave 0.1 to 3.3 times. That leaves out the cases that we call unresolved and ten whose guests lay in another place, and no larger amount was compared. The functionals share these errors, so their spread is no bound on them.", "lab check": "This method narrowly passed its lab check on crystals. r²SCAN (or PBEsol, for three with moments) was off by a factor of 1.32 on average, where our limit for passing is 1.35, against the measured residual resistivities of 21 crystals with 2 to 26% of vacancies or solutes. It gave 0.6 to 1.3 times the measured value, but 3.5 times for one nitride whose perfect crystal is unstable. It put in the right order all ten pairs that differ only in amount, and whose measured values differ by over 20%. None had interstitials or exchanged atoms, and none was of NiAl, TiN, Ru, Mo, Rh or Ir.", "doubts": ["Spin–orbit coupling, which these values lack, raised the resistivity of a lone defect of their sort by 18% in our other runs.", "Some of these results are doubtful; see the notes after them."], "results": {"r²SCAN": {"the residual resistivity, in µΩ·cm": 60.6, "the same from each cell alone, µΩ·cm": [42.2, 54.1, 85.5], "the same from η of 0.2 to 0.6 eV, µΩ·cm": 79.2, "the same for the perfect crystal, which should give zero, µΩ·cm": 1.2, "states at the Fermi level, per eV and atom": 0.16, "the perfect crystal's states there": 0.18}, "PBEsol": {"the residual resistivity, in µΩ·cm": 60.4, "the same from each cell alone, µΩ·cm": [48.7, 48.1, 84.4], "the same from η of 0.2 to 0.6 eV, µΩ·cm": 76.4, "the same for the perfect crystal, which should give zero, µΩ·cm": 1.9, "states at the Fermi level, per eV and atom": 0.19, "the perfect crystal's states there": 0.19}, "LDA": {"the residual resistivity, in µΩ·cm": 59.7, "the same from each cell alone, µΩ·cm": [49.9, 44.9, 84.3], "the same from η of 0.2 to 0.6 eV, µΩ·cm": 74.6, "the same for the perfect crystal, which should give zero, µΩ·cm": 2.2, "states at the Fermi level, per eV and atom": 0.2, "the perfect crystal's states there": 0.19}}, "the methods' range, as % of their mean": 1, "the resistivity over the number of defects for each 100 of all the sites, µΩ·cm": {"r²SCAN": 21, "PBEsol": 21, "LDA": 21}, "cells with as many guests that began elsewhere (each has its own random arrangements)": {"begun at the place that a learned potential chose": {"r²SCAN": {"their mean energy over these cells', eV for each guest": 0.04, "the residual resistivity, in µΩ·cm": 65.5}, "PBEsol": {"their mean energy over these cells', eV for each guest": 0.03, "the residual resistivity, in µΩ·cm": 73.3}, "LDA": {"their mean energy over these cells', eV for each guest": 0.03, "the residual resistivity, in µΩ·cm": 73.4}}}, "the relaxed cells, in PBEsol": {"density, g/cm³": 13.4, "the perfect crystal's density, g/cm³": 13.6, "swelling over the perfect crystal with as many sites, % by volume (unsure by 0.5 points or more)": 2.2, "a guest's mean number of host atoms within 1.25 times its distance from the second nearest": {"Al": 2.9, "Ir": 2.0}, "the largest principal strain of any cell against the perfect crystal, at equal volumes, % (unsure by up to 2 points)": 1.4, "rms move of the atoms from their sites, Å": 0.13, "shortest and typical distance from an atom of the first element to the nearest of the second, Å": {"N–N": [2.5, 4.09], "N–Al": [1.79, 1.87], "N–Ir": [1.96, 1.98], "Al–Al": [2.79, 2.94], "Al–Ir": [2.37, 2.54], "Ir–Ir": [2.71, 2.95]}}, "the first cell": {"vectors, Å": [[0.003, -12.218, 5.944], [3.01, -6.118, -11.906], [15.032, 3.052, 2.975]], "atoms, Å": [["N", 13.54, -3.04, 3.34], ["N", 2.45, -10.64, -2.92], ["N", 7.54, 0.6, 0.03], ["N", 17.87, -13.77, -2.93], ["N", 11.89, -10.73, 5.93], ["N", 6.27, -4.59, -8.74], ["Al", 4.5, -10.69, -7.42], ["Al", 4.36, -16.85, -4.59], ["Al", 4.55, -13.61, -4.5], ["Al", 4.52, -13.73, -1.42], ["Al", 4.48, -10.62, -4.42], ["Al", 4.46, -10.67, -1.51], ["Al", 4.5, -10.7, 1.5], ["Al", 4.41, -10.69, 4.51], ["Al", 4.47, -7.73, -7.43], ["Al", 4.59, -7.55, -4.51], ["Al", 4.62, -7.57, -1.46], ["Al", 4.55, -7.66, 1.5], ["Al", 4.51, -7.63, 4.5], ["Al", 4.62, -4.6, -7.57], ["Al", 4.58, -4.56, -4.51], ["Al", 4.58, -4.58, -1.5], ["Al", 4.56, -4.61, 1.49], ["Al", 7.55, -10.7, -7.44], ["Al", 4.53, -13.73, 1.49], ["Al", 4.47, -1.55, -1.5], ["Al", 4.47, -1.65, 1.47], ["Al", 7.38, -16.79, -4.41], ["Al", 7.54, -13.64, -4.49], ["Al", 7.55, -13.65, -1.47], ["Al", 7.53, -10.64, -4.44], ["Al", 7.53, -10.66, -1.48], ["Al", 7.54, -10.71, 1.53], ["Al", 7.55, -10.61, 4.44], ["Al", 7.53, -7.7, -7.44], ["Al", 7.53, -7.62, -4.47], ["Al", 7.54, -7.65, -1.48], ["Al", 7.53, -7.68, 1.51], ["Al", 7.5, -7.64, 4.51], ["Al", 10.52, -13.73, -4.48], ["Al", 7.58, -4.57, -7.42], ["Al", 7.52, -4.57, -4.5], ["Al", 7.54, -4.59, -1.49], ["Al", 7.5, -4.6, 1.48], ["Al", 10.5, -10.68, -7.44], ["Al", 7.54, -13.71, 1.51], ["Al", 7.52, -1.48, -1.45], ["Al", 7.5, -1.48, 1.45], ["Al", 10.5, -7.61, -7.48], ["Al", 10.51, -16.71, -4.4], ["Al", 10.53, -13.74, -1.51], ["Al", 10.53, -10.65, -4.45], ["Al", 10.53, -10.68, -1.47], ["Al", 10.57, -10.71, 1.54], ["Al", 10.58, -10.67, 4.51], ["Al", 10.53, -7.62, -4.47], ["Al", 10.53, -7.65, -1.48], ["Al", 10.54, -7.66, 1.51], ["Al", 10.53, -7.54, 4.46], ["Al", 13.55, -13.64, -4.42], ["Al", 10.51, -4.59, -7.51], ["Al", 10.52, -4.59, -4.49], ["Al", 10.53, -4.64, -1.49], ["Al", 10.44, -4.67, 1.45], ["Al", 10.43, -4.6, 4.5], ["Al", 10.54, -1.54, -4.47], ["Al", 10.59, -1.69, -1.53], ["Al", 10.48, -1.66, 1.49], ["Al", 13.45, -7.62, -7.45], ["Al", 10.56, 1.56, 1.43], ["Al", 13.56, -13.75, -1.53], ["Al", 13.52, -10.65, -4.45], ["Al", 13.52, -10.7, -1.48], ["Al", 13.51, -10.73, 1.52], ["Al", 13.46, -10.74, 4.54], ["Al", 13.51, -7.62, -4.45], ["Al", 13.55, -7.64, -1.44], ["Al", 13.55, -7.64, 1.49], ["Al", 13.61, -7.54, 4.44], ["Al", 13.6, -7.53, 7.52], ["Al", 13.55, -4.59, -7.5], ["Al", 13.54, -4.6, -4.5], ["Al", 13.55, -4.61, -1.49], ["Al", 13.55, -4.61, 1.53], ["Al", 13.55, -4.56, 4.48], ["Al", 16.52, -10.55, -4.51], ["Al", 13.54, -1.56, -4.49], ["Al", 13.61, -1.67, -1.53], ["Al", 13.58, -1.75, 1.62], ["Al", 13.51, -1.54, 4.48], ["Al", 13.42, 1.38, 1.39], ["Al", 16.48, -4.7, -7.48], ["Al", 16.56, -13.78, -1.51], ["Al", 16.49, -10.68, -1.47], ["Al", 16.52, -10.78, 1.51], ["Al", 1.49, -13.77, 1.49], ["Al", 16.54, -7.64, -4.47], ["Al", 16.48, -7.61, -1.5], ["Al", 1.43, -10.73, -1.39], ["Al", 1.5, -10.7, 1.51], ["Al", 1.43, -10.7, 4.51], ["Al", 16.55, -4.6, -4.5], ["Al", 16.56, -4.52, -1.52], ["Al", 1.62, -7.63, -1.52], ["Al", 1.61, -7.67, 1.51], ["Al", 4.58, -13.65, -7.47], ["Al", 16.59, -1.56, -4.53], ["Al", 1.54, -4.59, -4.49], ["Al", 1.61, -4.59, -1.56], ["Al", 1.58, -4.61, 1.49], ["Al", 1.52, -1.63, -1.57], ["Al", 4.47, -7.83, -10.46], ["Ir", 0.09, -6.09, 2.96], ["Ir", 14.99, 2.58, 2.89], ["Ir", 3.04, -14.83, -6.0], ["Ir", 3.07, -15.33, -3.02], ["Ir", 3.01, -12.07, -5.91], ["Ir", 3.02, -12.53, -2.93], ["Ir", 3.01, -12.25, 0.01], ["Ir", 3.0, -12.22, 2.97], ["Ir", 2.98, -9.24, -8.94], ["Ir", 3.01, -9.11, -5.93], ["Ir", 3.14, -8.79, -2.99], ["Ir", 3.07, -9.16, 0.0], ["Ir", 3.02, -9.18, 3.0], ["Ir", 3.02, -6.23, -8.99], ["Ir", 3.05, -6.08, -6.0], ["Ir", 3.1, -5.99, -3.02], ["Ir", 3.18, -6.11, 0.0], ["Ir", 3.08, -6.14, 2.98], ["Ir", 3.03, -3.09, -5.96], ["Ir", 3.07, -3.04, -3.01], ["Ir", 3.04, -3.13, -0.03], ["Ir", 2.84, -0.08, 0.02], ["Ir", 5.95, -15.22, -5.92], ["Ir", 6.01, -14.86, -3.0], ["Ir", 6.04, -12.14, -5.95], ["Ir", 5.99, -12.06, -2.96], ["Ir", 6.02, -12.18, 0.02], ["Ir", 6.0, -12.22, 3.02], ["Ir", 6.02, -9.32, -8.92], ["Ir", 6.03, -9.16, -5.94], ["Ir", 6.05, -9.1, -2.96], ["Ir", 6.04, -9.18, 0.03], ["Ir", 6.02, -9.18, 3.01], ["Ir", 5.92, -9.12, 5.98], ["Ir", 5.94, -6.54, -8.97], ["Ir", 6.03, -6.14, -5.99], ["Ir", 6.08, -6.07, -2.98], ["Ir", 6.09, -6.13, 0.02], ["Ir", 6.04, -6.14, 3.0], ["Ir", 6.04, -2.99, -5.96], ["Ir", 6.06, -3.04, -2.97], ["Ir", 6.04, -3.07, -0.01], ["Ir", 5.99, -3.09, 2.97], ["Ir", 5.65, -0.04, 0.03], ["Ir", 9.01, -15.19, -2.99], ["Ir", 9.03, -12.16, -5.94], ["Ir", 9.04, -12.16, -2.97], ["Ir", 9.04, -12.2, 0.01], ["Ir", 9.08, -12.25, 3.01], ["Ir", 9.02, -9.14, -5.94], ["Ir", 9.05, -9.14, -2.96], ["Ir", 9.03, -9.19, 0.03], ["Ir", 9.06, -9.17, 3.01], ["Ir", 9.09, -8.99, 5.96], ["Ir", 8.98, -6.18, -8.96], ["Ir", 9.02, -6.1, -5.96], ["Ir", 9.04, -6.11, -2.99], ["Ir", 9.02, -6.17, 0.0], ["Ir", 8.99, -6.14, 2.99], ["Ir", 9.03, -3.03, -5.97], ["Ir", 9.03, -3.08, -3.0], ["Ir", 8.98, -3.14, -0.03], ["Ir", 8.87, -3.07, 2.97], ["Ir", 9.36, -0.22, -0.02], ["Ir", 12.04, -15.25, -3.0], ["Ir", 11.99, -12.14, -5.93], ["Ir", 12.02, -12.19, -2.97], ["Ir", 12.03, -12.23, -0.02], ["Ir", 12.07, -12.3, 2.99], ["Ir", 11.98, -9.12, -5.94], ["Ir", 12.03, -9.15, -2.96], ["Ir", 12.01, -9.19, 0.01], ["Ir", 12.06, -9.14, 3.01], ["Ir", 12.11, -8.72, 5.98], ["Ir", 12.06, -6.11, -8.98], ["Ir", 12.01, -6.09, -5.97], ["Ir", 12.04, -6.12, -2.98], ["Ir", 12.01, -6.19, 0.0], ["Ir", 12.02, -6.09, 2.97], ["Ir", 12.04, -5.94, 5.96], ["Ir", 12.03, -3.06, -5.99], ["Ir", 12.06, -3.12, -3.02], ["Ir", 12.04, -3.27, 0.02], ["Ir", 11.62, -3.15, 2.96], ["Ir", 12.17, -0.52, 0.03], ["Ir", 12.0, -0.11, 2.95], ["Ir", 15.05, -15.29, -3.02], ["Ir", 15.05, -12.13, -2.98], ["Ir", 15.03, -12.28, -0.02], ["Ir", 15.04, -12.27, 2.96], ["Ir", 14.94, -9.11, -5.95], ["Ir", 15.02, -9.12, -2.94], ["Ir", 14.99, -9.25, 0.03], ["Ir", 15.02, -9.21, 2.99], ["Ir", 15.02, -9.18, 5.95], ["Ir", 15.01, -6.13, -5.95], ["Ir", 15.04, -6.1, -2.98], ["Ir", 15.03, -6.03, 0.0], ["Ir", 15.09, -6.08, 2.96], ["Ir", 15.07, -6.03, 5.96], ["Ir", 15.04, -3.1, -5.98], ["Ir", 15.07, -3.08, -3.03], ["Ir", 15.09, -3.08, -0.01], ["Ir", 15.47, -3.1, 2.91], ["Ir", 15.06, -0.08, -0.03], ["Ir", 15.07, -0.2, 2.93]]}, "notes_on_the_results": {"doubts": ["In r²SCAN, PBEsol and LDA the cells differ so much that the value is over 15% unsure.", "In r²SCAN, PBEsol and LDA a higher range of η moves the value by over 20%."]}, "run_times": ["relaxations with the learned potential PET-MAD, and not DFT, 5 runs (55 to 218 atoms): 25 to 99 s each on 4 vCPUs (AMD EPYC).", "PBEsol relaxation, in VASP, 6 runs (212 to 218 atoms): 1,059 to 7,779 s each on 32 vCPUs (AMD EPYC, Intel Xeon).", "r²SCAN single point with optical matrix elements, in VASP, 6 runs (212 to 218 atoms): 1,613 to 4,876 s each on 32 vCPUs (AMD EPYC, Intel Xeon).", "PBEsol single point with optical matrix elements, in VASP, 6 runs (212 to 218 atoms): 1,468 to 2,197 s each on 32 vCPUs (AMD EPYC).", "LDA single point with optical matrix elements, in VASP, 6 runs (212 to 218 atoms): 1,101 to 2,862 s each on 32 vCPUs (AMD EPYC)."]}